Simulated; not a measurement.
{"formula": "CuAgSb", "space_group": "F-43m", "property": "optical response and colour of a metal", "method": {"name": "r²SCAN", "program": "dft", "known_error": "In our tests on 21 metals, its reflectance near 633 nm missed the measured one by 4 percentage points in the median, but by 19 to 28 in copper, TiN and AuAl₂, and in an earlier test by 38 in VN."}, "notes": ["The spectrum is that of independent particles, without local fields or spin–orbit coupling. The free electrons' damping isn't calculated, but taken as 0.1 eV. The transitions between bands are smeared by 0.1 eV, and their lifetimes, which would smooth peaks and dips, are left out.", "A reflectance is a flat surface's at normal incidence, and the colour is that of its mirror reflection in daylight. They and ε are means over polarisations. The film is free-standing and has that mean ε, and the sunlight is AM1.5G. The sphere is far smaller than the wavelength, and a value for a range is a mean over photon energy. The dip is the lowest clear local minimum from 390 to 750 nm, and its place is only rough.", "r²SCAN puts the filled d bands of Cu and Ag too high, so any transitions from them begin too low, in a true metal by some tenths of an eV.", "The lowest plasmon is taken as the first energy at which ε₁ rises through zero with an ε₂ under 2, or under 5 if that zero is sharp. The strongest peak of energy loss can lie far higher."], "structure": {"cell": {"a": 6.158}, "sites": [["Cu", "4a", 0, 0, 0], ["Ag", "4c", 0.25, 0.25, 0.25], ["Sb", "4d", 0.75, 0.75, 0.75]], "relaxed_in": "r²SCAN", "starting_structure": "a calculated one from the Alexandria database"}, "values": {"unscreened_plasma_energy_of_free_electrons_eV": 6.89, "lowest_plasmon_eV": 2.01, "interband_onset_eV": null, "width_of_clear_window_above_plasmon_eV": 0.0, "reflectance_percent": {"450 nm": 53, "550 nm": 25, "633 nm": 41, "650 nm": 58}, "permittivity_at_633_nm": {"ε1": -1.4, "ε2": 2.0}, "dip_in_reflectance": {"wavelength_nm": 600, "reflectance_percent": 8}, "interband_ε2": {"0.5 eV": 18, "0.75 eV": 25, "1 eV": 18, "1.25 eV": 6.6, "1.5 eV": 3.3, "2 eV": 1.3, "3 eV": 28, "5 eV": 5.2}, "plasmonic_quality_−ε1/ε2_at_633_nm": 0.71, "colour_CIELAB": {"L*": 58, "a*": 8, "b*": -33, "C*": 34}, "sunlight_absorbed_by_an_opaque_piece_percent": 33, "daylight_through_a_10_nm_film_percent": 65, "absorption_of_a_small_sphere_in_water_um2_per_um3": {"400 to 700 nm": 17, "700 to 1350 nm": 5.2}, "mean_interband_ε2_from_800_to_2500_nm": 14}, "ground_state": {"method": "r²SCAN", "program": "dft", "energy_above_hull_meV_per_atom": 39, "magnetic_order": "none"}, "notes_on_the_results": {"notes": ["With the transitions between bands, the lowest plasmon lies at 2.01 eV, where the mean ε₁ rises through zero and ε₂, with the free electrons' part, is 1.8.", "Up to 8 eV, the mean ε₂ of the transitions between bands has local peaks of 25 at 0.8 eV and 31 at 2.9 eV. It is already over 1 at 0.3 eV, the lowest energy that is looked at, so no onset is given. It is over 1 at the plasmon, so no clear window, in which it would stay under 1, opens there.", "Between 0.5 and 5 eV, a small sphere of it in water absorbs with its most prominent peak at 1.89 eV, where its cross-section for each volume is 89 μm² per μm³ and ε is −3.3 + 2.2i. The sphere's plasmon needs ε₁ near −3.5 and a small ε₂."]}, "run_times": {"this_property": ["r²SCAN single point with independent-particle optics (3 atoms, 1,024 k-points, 45 bands, k·p interpolation between the k-points): 25 s on 4 vCPUs (AMD EPYC)."]}}